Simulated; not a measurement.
{"film": "amorphous Ga–Zn oxide (Ga:Zn = 1:5)", "defect": "one Cl in place of an O", "series": "Cl atoms in place of O in amorphous Ga–Zn oxide (Ga:Zn = 1:5), from site to site", "method": "Plane-wave PAW DFT in our DFT code, at the one k-point (¼, ¼, ¼) and at the film's own fixed lattice. r²SCAN found the structures, with the middle of a smooth cutoff at 330 eV in the searches and then at 540 eV. HSE06, DD-PBE0 and HISS are single points at those structures, at 510 eV. DD-PBE0 has 1/ε∞ = 0.288 of exact exchange, by the film's calculated ε∞, and HISS is a double range-separated hybrid. An even number of electrons was relaxed without spin, and then tested for a lower magnetic state in r²SCAN, but not in the hybrids. \"HSE06, relaxed\" is no single point, but has each structure converged again in HSE06. At each charge DFT relaxed starting structures about the site. Where a first round of those gave a form of the wanted sort, with an even number of electrons, a learned potential proposed more. The lowest form of that sort was taken, which needn't be the lowest in the cell. Where hops were searched, it then settled, step by step, into any lower minimum that it reaches with its charge kept, either over less than 0.2 eV or, if that minimum is no hop away, by a way no higher than its lowest hop. The film wasn't annealed about it. At +1 it's the ion Cl⁻ at the chosen O's site, or within 2.5 Å of it. At −1, r²SCAN searched for a form that traps two further electrons on metals, of which one lies within 4.2 Å of that site or of the ion. Where there is none, or the level (+1/−1) lies over the conduction edge, it's a shallow donor as far as this search shows, and any such trap is at most metastable. Its starts had the ion at or beside its site, so that form and level are for an ion that has had no time to diffuse away. Parting into a neutral vacancy and a distant ion is often lower, and is estimated apart, where both were calculated. That adds the vacancy's formation energy to that of the added ion that is its cell's lowest in r²SCAN, with no interaction or barrier. Charge 0 wasn't searched, since all three traps of one electron that we tested gave it to the band in a larger cell. A formation energy has the Fermi level at the same method's conduction edge, counts Cl from ½Cl₂ and O from ½O₂ at rest, and has Kumagai and Oba's correction for a charge's images. A level (q/q′) is the Fermi level at which those charges' lowest forms tie. Unless they say otherwise, levels are counted from the same method's conduction edge in the perfect cell, with its atoms at rest, so a positive one is in the band. The valence edge is that cell's highest filled level, and a level under it means that the holes would rather be in the band. Two charges' forms may lie at different places, and what is calculated from both then includes the energy of that move. The edges are from a 2×2×2 mesh through Γ. Electrons that spread over more than a quarter of the atoms are the band's, and give no value. Atoms' charges and spins, lengths and harmonic wavenumbers are r²SCAN's, the last with all but the defect's own atoms held. A free energy adds the ideal gases, those atoms' modes and an O₂'s spin states, less the chosen O's three modes for each O of the film that those atoms include or replace, and no other change in the film's vibrations or edges. To see whether the glass itself had relaxed, each of r²SCAN's forms was undone and relaxed, which can miss a gain. A form one hop away wasn't, and may include one. It's the end of a hop that was recorded, and others may end lower. In, Ga and Zn count as bonded to O, F or N within 2.65, 2.35 and 2.5 Å, and to Cl within 0.35 more. Two anions are bonded within 2.1 Å, or 2.3 with Cl. A metal's count of O leaves out an added O₂. Its bond to O is broken or made if it passes that length by 0.15 Å on both sides. Coordinates are in Å from the middle of the defect's anions, or from the O that has most of a lone hole, as are a form's distances to the chosen site and to other forms. The film's change leaves out any atom that is added or taken out, with its bonds.", "film's_making": "The film is modelled by 7 cubic, periodic and stoichiometric cells of 150 atoms, with no surface and no hydrogen of their own. A learned potential cooled each from a melt, at 30 K/ps from 1,900 to 700 K, at no pressure. Most compositions were cooled more slowly, but those like this one then tend to crystallise. 1 more of this film's cells was dropped for beginning to crystallise. r²SCAN relaxed the cells to zero pressure, though a cube keeps a shear stress of about 1 GPa, and aged them: it put a vacancy (neutral, and +2) or a proton at each O, or a hydride beside each metal atom, relaxed, undid that and relaxed again, and kept any form that was over 0.04 eV lower with no O–O or metal–metal bond. A wider search can still find lower ones. A sputtered or ALD film isn't made so, and its structure may differ.", "known_errors": "At 30 sites of ten such defects in three compositions, r²SCAN's search was repeated with up to twice the starts and other random shakes. Of their 55 forms, 51 kept their energy within 0.05 eV. The other four differed by 0.3 to 0.5 eV (20 to 35% of r²SCAN's mean gap), two each way, so a search can miss a lower form. The two that fell were among the five traps beside F or Cl, so the level (+1/−1) may well be too high, there by 0.15 eV. In cells four times as large, relaxed again in r²SCAN at the lower cutoff and with no new search, 55 formation energies moved by 0.13 eV, and 39 levels by 0.12 (root mean squares; both about 9% of that gap). Those of charged added O, of two holes and of two trapped electrons moved by up to 0.5. At the same structures, 16 r²SCAN levels differed in VASP by 0.04 eV, and 47 formation energies by 0.08 (root mean squares; 3 and 6% of that gap). At 15 sites this defect's formation energy at +1 was higher there, by 0.13 eV (9%) on average, for a reason that we haven't traced. From each method's conduction edge, 27 two-electron levels of added O, and of N, F or Cl in an O's place, lay on average 0.60 eV higher in r²SCAN than in the RPA with G₀W₀'s edge, and 0.42 higher in HSE06 (20 and 14% of G₀W₀'s gap). DD-PBE0's and HISS's differed from the RPA's by 2 and 4% of it (root mean squares).", "lab_check": "No energy or level of this defect in an amorphous film was compared with a measurement, so those and their trends with composition are unchecked. In crystals, the enthalpies of making ZnCl₂, GaCl₃ and InCl₃ from their metals' oxides and Cl₂, with O₂ given off, were compared with measured ones, at 298 K and with r²SCAN's harmonic modes. HSE06's were 0.06 eV off for each Cl (a root mean square; 25% of these small enthalpies), within our bar of 0.2 eV, r²SCAN's 28%, DD-PBE0's 24% and HISS's 9%. HSE06's changes between metals were off by 12% of the measured changes, within our bar of 50%. None has dispersion, which would lower these open crystals, so errors may cancel there. HSE06's gap of amorphous InGaZnO₄ is 21% under measured ones, and DD-PBE0's and HISS's are 8 to 9% over.", "cell": {"atoms": "Ga12 Zn60 O78", "side_Å": 12.29, "film's_density_g/cm³": 5.27}, "site": "cell 7, site 147 (Zn4), an O that was chosen at random, apart from its cell's others", "that_O_in_the_perfect_film": {"its_metals_(and_how_many_O_each_has)": "Zn at 1.96 Å (4 O), Zn at 2.00 Å (4 O), Zn at 2.02 Å (4 O), Zn at 2.03 Å (4 O)", "Bader_charge_e": -1.28, "electron's_potential_energy_over_the_mean_at_O_eV": -0.12, "atoms_within_3.5_Å_of_it_xyz": "O 0.00 0.00 0.00; Zn -0.05 1.57 -1.17; Zn 0.49 -1.35 -1.39; Zn -1.71 -0.03 1.08; Zn 1.55 -0.31 1.27; O 0.53 -1.41 2.53; O -2.21 -1.93 1.06; O -0.39 -0.76 -3.09; O 2.44 1.41 1.56; O -1.42 0.88 2.81; O -1.84 1.71 -2.14; O 1.26 1.55 -2.62; O -0.49 -3.05 -1.30; O 0.01 3.34 -0.36; O 2.36 -1.48 -1.88"}, "cell's_gap_eV": {"r²SCAN": 1.29, "HSE06": 2.47, "DD-PBE0": 3.54, "HISS": 3.37, "HSE06, relaxed": 2.52}, "calculated_static_permittivity_in_the_correction": 11.1, "charges": [{"charge": "+1", "starting_structures": "23", "it_is": "a chloride ion", "its_anions": [{"atom": "Cl", "its_metals_(and_how_many_O_each_has)": "Zn at 2.36 Å (3 O), Zn at 2.49 Å (3 O), Zn at 2.52 Å (3 O), Zn at 2.54 Å (3 O)", "Bader_charge_e": -0.66}], "from_the_chosen_site_Å": 0.07, "film's_change": {"furthest_move": "Zn by 0.50 Å"}, "atoms_within_3.5_Å_xyz": "Cl 0.00 0.00 0.00; Zn 0.02 1.84 -1.47; Zn -2.04 -0.06 1.42; Zn 0.66 -1.67 -1.76; Zn 1.90 -0.53 1.60; O 0.58 -1.45 2.64; O -2.20 -1.97 1.13; O 2.52 1.31 1.61; O -0.33 -0.77 -3.18; O -1.81 1.71 -2.24; O 1.41 1.49 -2.72; O 0.06 3.43 -0.43; O -1.49 0.85 3.00; O -0.45 -3.17 -1.33", "its_own_atoms'_wavenumbers_cm⁻¹": [245, 170, 165], "formation_energy_eV": {"r²SCAN": 0.96, "HSE06": 1.36, "DD-PBE0": 1.77, "HISS": 1.7, "HSE06, relaxed": 1.38}, "of_which_the_images'_correction_in_r²SCAN_eV": 0.11, "to_add_for_a_free_energy_eV": {"against": "1 bar of Cl₂ and 0.2 bar of O₂", "100 °C": -0.05, "250 °C": -0.07}}, {"charge": "−1", "starting_structures": "46, of which 26 shared their charge with a band, or had no bond to hold it", "it_is": "a chloride ion, with two electrons trapped near it", "its_anions": [{"atom": "Cl", "its_metals_(and_how_many_O_each_has)": "Zn at 2.31 Å (3 O), Zn at 2.31 Å (3 O), Zn at 2.43 Å (2 O), Zn at 2.72 Å (4 O)", "Bader_charge_e": -0.66}], "trapped_electrons": {"of_the_highest_filled_level": "Zn with 3 O has 17% (and gains 0.47 e), Zn with 3 O has 14% (and gains 0.35 e), Zn with 2 O has 13% (and gains 0.37 e)", "closest_of_those_metals": "Zn–Zn at 2.55 Å, against 3.04 in the perfect film"}, "from_the_chosen_site_Å": 1.87, "film's_change": {"furthest_move": "O by 1.08 Å", "move_over_0.5_Å": "2 O and 3 Zn", "bonds_broken": "2 Zn–O", "bonds_made": "3 Zn–O"}, "atoms_within_3.5_Å_xyz": "Cl 0.00 0.00 0.00; Zn -0.62 -0.96 2.01; Zn -1.84 1.09 -0.88; Zn 2.31 0.50 -0.57; Zn -0.61 -0.75 -2.55; O -2.48 -0.93 1.32; O 1.75 2.39 -0.08; O -0.82 1.28 -2.56; Zn -0.03 3.04 0.46; O 1.25 -1.42 -2.61; Zn 2.31 -2.04 -0.96; O -0.60 -2.83 1.47; O -2.06 2.69 0.13; O -1.60 -2.42 -1.77; O 0.10 0.08 3.42; O -3.22 -0.05 -1.35", "its_own_atoms'_wavenumbers_cm⁻¹": [278, 258, 120], "trapped_electrons'_Kohn–Sham_level_from_the_conduction_edge_eV": {"r²SCAN": -0.38, "HSE06": -1.08, "DD-PBE0": -2.02, "HISS": -1.61, "HSE06, relaxed": -1.06}, "formation_energy_eV": {"r²SCAN": 3.38, "HSE06": 3.35, "DD-PBE0": 2.94, "HISS": 3.29, "HSE06, relaxed": 3.33}, "of_which_the_images'_correction_in_r²SCAN_eV": 0.12, "to_add_for_a_free_energy_eV": {"against": "1 bar of Cl₂ and 0.2 bar of O₂", "100 °C": -0.04}}], "between_the_charges'_forms_in_r²SCAN_Å": {"+1 and −1": 1.8}, "levels_from_the_conduction_edge_eV": {"(+1/−1)": {"r²SCAN": 1.21, "HSE06": 1.0, "DD-PBE0": 0.59, "HISS": 0.79, "HSE06, relaxed": 0.97}}, "stablest_of_these_charges_at_the_conduction_edge,_before_any_hop": {"r²SCAN": "+1", "HSE06": "+1", "DD-PBE0": "+1", "HISS": "+1", "HSE06, relaxed": "+1"}, "those_methods_agree_on_it": true, "formation_energy_of_this_site's_bare_vacancy,_before_any_settling_elsewhere,_by_charge_eV": {"+2": {"r²SCAN": 4.27, "HSE06": 4.63, "DD-PBE0": 5.57, "HISS": 5.63, "HSE06, relaxed": 4.66}, "0": {"r²SCAN": 3.57, "HSE06": 3.42, "DD-PBE0": 3.47, "HISS": 3.66, "HSE06, relaxed": 3.42}}, "energy_of_filling_it_from_½Cl₂,_with_electrons_at_the_conduction_edge_eV": {"from charge 0 to +1": {"r²SCAN": -2.61, "HSE06": -2.06, "DD-PBE0": -1.7, "HISS": -1.97, "HSE06, relaxed": -2.03}, "from charge +2 to +1": {"r²SCAN": -3.31, "HSE06": -3.27, "DD-PBE0": -3.81, "HISS": -3.93, "HSE06, relaxed": -3.28}}, "if_it_parts_into_that_vacancy_and_a_distant_ion": {"added_ions_compared_in_this_cell": 1, "formation_energy_of_the_lowest_at_−1_eV": {"r²SCAN": -1.38, "HSE06": -1.18, "DD-PBE0": -1.65, "HISS": -1.57, "HSE06, relaxed": -1.19}, "its_sum_with_the_neutral_vacancy's_eV": {"r²SCAN": 2.19, "HSE06": 2.24, "DD-PBE0": 1.82, "HISS": 2.09, "HSE06, relaxed": 2.22}, "that_sum_over_the_searched_form_at_−1_eV": {"r²SCAN": -1.19, "HSE06": -1.11, "DD-PBE0": -1.12, "HISS": -1.2, "HSE06, relaxed": -1.11}, "level_(+1/−1)_with_that_sum,_from_the_conduction_edge_eV": {"r²SCAN": 0.62, "HSE06": 0.44, "DD-PBE0": 0.03, "HISS": 0.2, "HSE06, relaxed": 0.42}}, "notes": ["At charge −1, in r²SCAN, the highest filled level lies within 0.55 eV of the conduction edge, so in a larger cell the band may take its electrons.", "At charge −1 the ion lies 1.9 Å from its site, so that form may be better seen as an added ion near a neutral vacancy.", "In r²SCAN, HSE06, DD-PBE0, HISS and relaxed HSE06 it's a shallow donor here, unless the ion can leave its site behind, and this form at −1 is at most metastable."], "note_on_the_runs": "A run of rough relaxations has up to four, with the time of all and the steps of the longest.", "run_times": ["rough r²SCAN relaxations of a search, in our DFT code, 29 runs (150 atoms): 77 to 892 s each on 4 vCPUs (AMD EPYC, Intel Xeon).", "relaxations with a learned potential, and not DFT (150 atoms): 5 s on one shared H100.", "r²SCAN relaxation and single point, in our DFT code, 2 runs (150 atoms): 194 to 195 s each on 8 vCPUs (AMD EPYC).", "single points in HSE06, DD-PBE0, HISS, with the search for lower states, in our DFT code, 2 runs (150 atoms): 44 to 47 s each on one H100.", "HSE06 relaxation and single point, in our DFT code, 2 runs (150 atoms): 20 to 33 s each on one H100.", "r²SCAN force constants by finite differences, in our DFT code, 3 runs (150 atoms): 185 to 230 s each on 8 vCPUs (AMD EPYC, Intel Xeon).", "the molecule Cl₂ in each method, with its modes, in our DFT code (2 atoms): 319 s on 8 vCPUs (Intel Xeon).", "the molecule O₂ in each method, in our DFT code (2 atoms): 270 s on 8 vCPUs (AMD EPYC).", "rough r²SCAN relaxations of a search, in our DFT code (150 atoms): 8 s on one H200.", "r²SCAN relaxation and single point, in our DFT code (150 atoms): 10 s on one H200.", "single points in HSE06, DD-PBE0, HISS, with the search for lower states, in our DFT code (150 atoms): 32 s on one H200.", "HSE06 relaxation and single point, in our DFT code (150 atoms): 17 s on one H200.", "single points in r²SCAN, HSE06, DD-PBE0, HISS, with the search for lower states, in our DFT code (150 atoms): 103 s on one H200.", "single points in HSE06, with the search for lower states, in our DFT code (150 atoms): 28 s on one H200."]}